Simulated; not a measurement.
{"title": "H₂O replacing F on (*Ge)₃GeF, on Ge(111), with one F on each top Ge atom", "sort": "exchange of an end group", "process": "chemical etching, by neutral molecules or atoms in a vacuum, with no ions, light or solvent", "equation": "(*Ge)₃GeF + H₂O(g) → (*Ge)₃Ge(OH) + HF(g)", "notation": "A star marks an atom that is bound to the rest of the solid, a dot a dangling bond, and (g) one molecule or atom in the gas.", "surface": "Ge(111), with one F on each top Ge atom. It was made from the H-ended face, with F in place of each H.", "molecules": ["H₂O, water"], "series": [{"series": "A molecule breaks one of a surface atom's bonds (the proton's relay: none; the surface: Ge(111), with one F on each top Ge atom; the site: 1; the bond: to F; the atom's end groups: F; the atom's bonds to the solid: 3)", "what_changes": "the etchant", "here": "H₂O"}, {"series": "A molecule breaks one of a surface atom's bonds (the etchant: H₂O; the surface: Ge(111), with one F on each top Ge atom; the site: 1; the bond: to F; the atom's end groups: F; the atom's bonds to the solid: 3)", "what_changes": "the proton's relay", "here": "none"}, {"series": "A molecule breaks one of a surface atom's bonds (the etchant: H₂O; the proton's relay: none; the atom's end groups: F; the atom's bonds to the solid: 3; the kind of bond: an end group's)", "what_changes": "the surface and its site", "here": "Ge(111), with one F on each top Ge atom; site 1; (*Ge)₃GeF; bond to F"}, {"series": "A molecule breaks one of a surface atom's bonds (the etchant: H₂O; the proton's relay: none; the surface: Ge(111), with one X on each top Ge atom; the site: 1; the bond: to X; the atom's end groups: X; the atom's bonds to the solid: 3)", "what_changes": "the halogen X", "here": "F"}], "method": {"slab": "The slab was cut from the bulk crystal, with 3 bilayers and an H-capped back. The lowest bilayer and its H are held. For this record DFT relaxed all but the 27 held atoms of the slab's 72 (Ge₅₄H₉F₉), in a periodic cell of 12.00 by 12.00 Å at 120° (1.25 nm²) that is 25 Å high.", "dft": "Plane-wave PAW DFT in our DFT code, with a cutoff of 570 eV (around which the plane waves fade out), a 2×2 mesh of k-points shifted from Γ by 0.5 and 0.5 of a step, Gaussian smearing of 0.01 eV and a dipole correction. Each gas is one molecule in a box, at the same cutoff. Structures were converged on r²SCAN+rVV10's own forces, to 0.03 eV/Å unless a doubt says otherwise, by our optimiser, in which a learned potential only chooses the next point. Each energy is then a single point with a search for lower electronic states, magnetic ones included. The values in HSE06-D3(BJ), rev-vdW-DF2, RPBE and ωB97M-V are such single points on r²SCAN+rVV10's structures, and not those methods' own minima or saddles. RPBE has no dispersion term, so can put a state that dispersion binds, as it does a large adsorbed molecule, far too high. VASP 6.6.1 repeated r²SCAN+rVV10's single points, with its own PAW datasets and a cutoff of 600 eV.", "search": "Paths were searched with the potential PET-MAD (PET-MAD-S 1.6, learned from r²SCAN without spin), with D3(BJ) added. From 1 choice of reacting atoms it relaxed 112 poses with the bonds half made, tried to climb from 16 of them to saddles, and drove the bonds from 10 other starts, and found 26 paths, repeats included. 3 of the lowest paths were then tried in DFT. The record gives one that runs downhill from the gas if there is one, and otherwise the lowest, preferring those without side reactions. Each saddle has a negative curvature in DFT, and was followed down on both sides. A lower path, or another reaction altogether, may exist. Any barrier between the gas and the path's start wasn't searched for in DFT. Beside those counts, a second search from 40 new starts, with another learned potential, offered DFT one further path. The lowest product was also sought by a second search, from new starts.", "clusters": "A value “on a cluster” is the slab's in ωB97M-V, plus the named method's less ωB97M-V's on H11FGe4O, which is cut from each structure around the reacting atoms, with H on its 9 cut bonds. A gas is its own cluster. Those runs are our DFT code's, all-electron and scalar-relativistic, with the functionals in x2c-TZVPPall with added diffuse functions, and with no counterpoise correction. CCSD(T) is on restricted Hartree–Fock orbitals, with a frozen core and frozen natural orbitals, in x2c-TZVPPall, and MP2 adds the step to x2c-QZVPPall with diffuse functions, without extrapolating. Whatever the cluster leaves out, such as most of a molecule's binding by dispersion, stays the hybrid's. As a test of the cut, the change from r²SCAN+rVV10 to ωB97M-V in the barrier differs by 0.00 eV between cluster and slab, or 0% of that value.", "zero_point_terms": "They are harmonic, from the vibrations of 8 atoms at and around the reacting bonds, with all the others held.", "warnings": "The optimiser's points go through the program's interface for dynamics, which can warn of a trajectory's energy whenever the search jumps to an unrelated structure. A real change of electronic state at a given structure shows against its single point, and is then listed as a doubt."}, "known_errors": ["Where 17 saddles from the same search were set against experiments, mostly for small molecules on silicon and metals, r²SCAN+rVV10's energy from the gas was off by 0.38 eV on average (70% of their mean size), and too low in 16. Against seven measured activation energies of eliminations from silanes, halodisilanes and germanes in the gas, r²SCAN+rVV10 with zero-point terms was off by 0.18 eV on average (8%), and missed our mark on the changes between like reactions (0.28 eV off, or about 100% of their mean size). On those molecules ωB97M-V (7%) and CCSD(T) (5%) met our marks. The highest step of one atom's removal didn't predict the measured activation energies of eight whole etches of Si and SiO₂, and missed our mark. Three of those, all by halogens or their atoms, had a stage for which no path to a stable product was found, and the other five were off by 0.8 eV on average (about 80%).", "In a random 44 steps with a whole barrier, a harder search from another seed moved that by a mean 0.04 eV (3%), and lowered no highest saddle by over 0.05 eV, but in two it found only a barrier 0.3 or 0.5 eV (5 or 48%) higher. Of eight with a partial or stray path, it lowered one by 1.05 eV (75% of those barriers' mean). Of 11 with no barrier, it gave a saddle in one. ", "Energies are electronic ones, extrapolated to no smearing, with no zero-point, thermal or entropy terms and no spin–orbit coupling. They hold for this slab and coverage, and the slab's size wasn't varied for this case."], "reacting_bonds": {"mechanism_searched": "The reacting Ge atom gains OH, and the F atom from which it parts gains H.", "site_and_mechanism": "directly", "bonds_to_form": ["Ge46–O73", "F64–H74"], "bonds_to_break": ["O73–H74", "Ge46–F64"]}, "outcome": "One saddle was found on the path. The step's largest rise is from the path's start to the products apart.", "values": [{"quantity": "barrier", "definition": "The energy of the saddle less that of the path's start.", "eV": {"r²SCAN+rVV10": 0.65, "CCSD(T) on a cluster": 0.81, "HSE06-D3(BJ)": 0.68, "rev-vdW-DF2": 0.54, "RPBE": 0.63, "ωB97M-V": 0.72, "r²SCAN+rVV10 in VASP": 0.63}, "agreement": "The slab's 4 methods with dispersion span 0.18 eV, or 28% of r²SCAN+rVV10's value.", "zero_point_term_to_add_eV": {"r²SCAN+rVV10": -0.02}}, {"quantity": "saddle's energy from the gas", "definition": "The energy of the saddle less that of the reactants apart. It's negative where the saddle lies below the gas's level.", "eV": {"r²SCAN+rVV10": 0.08, "CCSD(T) on a cluster": 0.27, "HSE06-D3(BJ)": 0.23, "rev-vdW-DF2": 0.08, "RPBE": 0.66, "ωB97M-V": 0.14, "r²SCAN+rVV10 in VASP": 0.04}, "agreement": "The slab's 4 methods with dispersion agree on the sign, and span 0.15 eV. RPBE, without dispersion, has the same sign as r²SCAN+rVV10.", "zero_point_term_to_add_eV": {"r²SCAN+rVV10": 0.06}}, {"quantity": "reverse barrier", "definition": "The energy of the saddle less that of the path's end.", "eV": {"r²SCAN+rVV10": 0.43, "CCSD(T) on a cluster": 0.6, "HSE06-D3(BJ)": 0.48, "rev-vdW-DF2": 0.34, "RPBE": 0.42, "ωB97M-V": 0.46, "r²SCAN+rVV10 in VASP": 0.42}, "agreement": "The slab's 4 methods with dispersion span 0.14 eV, or 33% of r²SCAN+rVV10's value.", "zero_point_term_to_add_eV": {"r²SCAN+rVV10": -0.01}}, {"quantity": "largest rise", "definition": "Each method's own largest rise from one state to a later one, between the reactants and the products, among the states that it calculated. In r²SCAN+rVV10 it's from the path's start to the products apart.", "eV": {"r²SCAN+rVV10": 0.72, "CCSD(T) on a cluster": 0.81, "HSE06-D3(BJ)": 0.68, "rev-vdW-DF2": 0.59, "RPBE": 0.66, "ωB97M-V": 0.72, "r²SCAN+rVV10 in VASP": 0.72}, "agreement": "The slab's 4 methods with dispersion span 0.13 eV, or 18% of r²SCAN+rVV10's value.", "zero_point_term_to_add_eV": {"r²SCAN+rVV10": -0.11}}, {"quantity": "adsorption energy", "definition": "The energy of the path's start less that of the reactants apart. It's negative where the gas binds, before it reacts. Only places near the reacting sites were searched.", "eV": {"r²SCAN+rVV10": -0.57, "CCSD(T) on a cluster": -0.55, "HSE06-D3(BJ)": -0.45, "rev-vdW-DF2": -0.46, "RPBE": 0.02, "ωB97M-V": -0.58, "r²SCAN+rVV10 in VASP": -0.59}, "agreement": "The slab's 4 methods with dispersion agree on the sign, and span 0.13 eV, or 23% of r²SCAN+rVV10's value.", "zero_point_term_to_add_eV": {"r²SCAN+rVV10": 0.08}}, {"quantity": "reaction energy", "definition": "The energy of the products apart less that of the reactants apart. It's negative where the step releases energy. The surface after was relaxed from this path's end, and may not be in its lowest form.", "eV": {"r²SCAN+rVV10": 0.14, "CCSD(T) on a cluster": 0.07, "HSE06-D3(BJ)": 0.09, "rev-vdW-DF2": 0.12, "RPBE": 0.2, "ωB97M-V": 0.12, "r²SCAN+rVV10 in VASP": 0.13}, "agreement": "The slab's 4 methods with dispersion agree on the sign, and span 0.05 eV, or 36% of r²SCAN+rVV10's value. RPBE, without dispersion, has the same sign as r²SCAN+rVV10.", "zero_point_term_to_add_eV": {"r²SCAN+rVV10": -0.02}}, {"quantity": "reaction energy before anything leaves", "definition": "The energy of the path's end less that of the reactants apart.", "eV": {"r²SCAN+rVV10": -0.35, "CCSD(T) on a cluster": -0.33, "HSE06-D3(BJ)": -0.25, "rev-vdW-DF2": -0.26, "RPBE": 0.24, "ωB97M-V": -0.33, "r²SCAN+rVV10 in VASP": -0.37}, "agreement": "The slab's 4 methods with dispersion agree on the sign, and span 0.10 eV, or 29% of r²SCAN+rVV10's value. RPBE, without dispersion, has the opposite sign to r²SCAN+rVV10.", "zero_point_term_to_add_eV": {"r²SCAN+rVV10": 0.07}}, {"quantity": "desorption energy of what leaves", "definition": "The energy of the products apart less that of the path's end. It includes the surface's relaxation afterwards, and no barrier to it was searched for.", "eV": {"r²SCAN+rVV10": 0.49, "CCSD(T) on a cluster": 0.4, "HSE06-D3(BJ)": 0.35, "rev-vdW-DF2": 0.38, "RPBE": -0.04, "ωB97M-V": 0.45, "r²SCAN+rVV10 in VASP": 0.5}, "agreement": "The slab's 4 methods with dispersion agree on the sign, and span 0.14 eV, or 29% of r²SCAN+rVV10's value. RPBE, without dispersion, has the opposite sign to r²SCAN+rVV10.", "zero_point_term_to_add_eV": {"r²SCAN+rVV10": -0.09}}], "rate_constants": {"about": "log₁₀ of rates in s⁻¹ over one saddle at one site, by harmonic transition-state theory. Each takes its method's energies, and r²SCAN+rVV10's quantum vibrations of the atoms that the zero-point terms cover, with those under 50 cm⁻¹ raised to that. The spread is that of the methods with dispersion. It isn't the whole error, since tunnelling, other paths, anharmonic motion and the other atoms' entropy are left out. None is given where a barrier is too low for the theory, or from a molecule that the method binds by under 3kT. They haven't been checked against measurements, and aren't rates of growth or etching.", "tables": [{"of": "From the gas over the saddle. It's for a free site and an ideal gas at 1 Torr, and holds while adsorbed molecules mostly desorb again. None is given where they would mostly fill the site.", "rates": [{"celsius": 25, "log10_per_second": {"r²SCAN+rVV10": 0.0, "CCSD(T) on a cluster": -3.2, "HSE06-D3(BJ)": -2.6, "rev-vdW-DF2": 0.0, "RPBE": -9.8, "ωB97M-V": -1.0}, "spread_in_decades": 3.2}, {"celsius": 250, "log10_per_second": {"r²SCAN+rVV10": 0.8, "CCSD(T) on a cluster": -1.1, "HSE06-D3(BJ)": -0.7, "rev-vdW-DF2": 0.8, "RPBE": -4.8, "ωB97M-V": 0.2}, "spread_in_decades": 1.9}, {"celsius": 600, "log10_per_second": {"r²SCAN+rVV10": 1.3, "CCSD(T) on a cluster": 0.2, "HSE06-D3(BJ)": 0.4, "rev-vdW-DF2": 1.3, "RPBE": -2.0, "ωB97M-V": 1.0}, "spread_in_decades": 1.1}]}, {"of": "From the path's start over the saddle. The molecule can desorb instead, so this doesn't rank gases by how readily they react.", "rates": [{"celsius": 25, "log10_per_second": {"r²SCAN+rVV10": 1.5, "CCSD(T) on a cluster": -1.3, "HSE06-D3(BJ)": 0.9, "rev-vdW-DF2": 3.4, "RPBE": null, "ωB97M-V": 0.3}, "spread_in_decades": 4.7}, {"celsius": 250, "log10_per_second": {"r²SCAN+rVV10": 5.9, "CCSD(T) on a cluster": 4.3, "HSE06-D3(BJ)": 5.6, "rev-vdW-DF2": 7.0, "RPBE": null, "ωB97M-V": 5.2}, "spread_in_decades": 2.7}, {"celsius": 600, "log10_per_second": {"r²SCAN+rVV10": 8.2, "CCSD(T) on a cluster": 7.3, "HSE06-D3(BJ)": 8.0, "rev-vdW-DF2": 8.8, "RPBE": null, "ωB97M-V": 7.8}, "spread_in_decades": 1.5}]}, {"of": "Backwards from the path's end over the saddle. The molecule can desorb instead, so this doesn't rank gases by how readily they react.", "rates": [{"celsius": 25, "log10_per_second": {"r²SCAN+rVV10": 5.4, "CCSD(T) on a cluster": 2.5, "HSE06-D3(BJ)": 4.4, "rev-vdW-DF2": 6.9, "RPBE": null, "ωB97M-V": 4.8}, "spread_in_decades": 4.4}, {"celsius": 250, "log10_per_second": {"r²SCAN+rVV10": 8.5, "CCSD(T) on a cluster": 6.8, "HSE06-D3(BJ)": 7.9, "rev-vdW-DF2": 9.3, "RPBE": null, "ωB97M-V": 8.1}, "spread_in_decades": 2.5}, {"celsius": 600, "log10_per_second": {"r²SCAN+rVV10": 10.1, "CCSD(T) on a cluster": 9.1, "HSE06-D3(BJ)": 9.7, "rev-vdW-DF2": 10.6, "RPBE": null, "ωB97M-V": 9.9}, "spread_in_decades": 1.5}]}]}, "notes": ["A separate search over sites and conformers found no product of this equation alone that lies more than 0.05 eV below this path's."], "states": {"about": "All of these are r²SCAN+rVV10's, unless a key names another method. An atom's number is its place in the cell, and a bonded neighbour is any atom within about 1.3 times the sum of the covalent radii, which at a saddle can be a mere contact. Energies count from the surface before the step, with any arriving gas far away. An imaginary wavenumber is from DFT's curvature along a direction that the optimiser's model gave, so its size is a lower limit. Stiff vibrations are the harmonic ones above 1300 cm⁻¹, of the atoms around the reacting bonds alone. Bader's charges are left out where their basins were doubtful, and on a slab with covalent bonds between like atoms, where their signs can mislead. Löwdin's are on another scale, and are too positive by the electrons that their orbitals miss, as their mean shows. A slab's gap and edges are those of the whole thin slab at its k-points, surface states and underside included, so they aren't the material's own. Those points omit Γ, so they can overstate even the slab's gap, and serve only to compare states. Where a molecule has no bound empty level, its LUMO is a state of its box. The dipole is the whole cell's, and is positive where its positive end is on top.", "in_order": [{"state": "the surface before the step", "is": "a minimum", "lengths_Å": {"Ge46–F64": 1.73}, "bonded_neighbours_Å": {"Ge46": "F64 1.73, Ge40 2.43, Ge39 2.43, Ge37 2.43", "F64": "Ge46 1.73"}, "loewdin_charges_e": {"Ge46": 0.65, "F64": -0.45, "mean of all atoms": 0.03}, "gap_eV": {"r²SCAN+rVV10": 1.37, "HSE06-D3(BJ)": 1.73}, "band_edges_from_the_vacuum_eV": {"r²SCAN+rVV10": {"highest_filled": -7.38, "lowest_empty": -6.01}, "HSE06-D3(BJ)": {"highest_filled": -7.7, "lowest_empty": -5.97}}, "dipole_e_Å": -1.93}, {"state": "the arriving gas", "is": "a molecule of H₂O", "lengths_Å": {"O73–H74": 0.96}, "stiff_vibrations_per_cm": [1643, 3811, 3912], "bonded_neighbours_Å": {"O73": "H74 0.96, H75 0.96", "H74": "O73 0.96"}, "loewdin_charges_e": {"O73": -0.73, "H74": 0.43, "mean of all atoms": 0.04}, "homo_lumo_gap_eV": {"r²SCAN+rVV10": 7.22, "HSE06-D3(BJ)": 7.97}}, {"state": "the path's start", "is": "a minimum", "energy_eV": -0.57, "lengths_Å": {"Ge46–O73": 2.89, "F64–H74": 2.46, "O73–H74": 0.96, "Ge46–F64": 1.74}, "stiff_vibrations_per_cm": [1639, 3692, 3829], "bonded_neighbours_Å": {"Ge46": "F64 1.74, Ge39 2.42, Ge37 2.43, Ge40 2.43", "F64": "Ge46 1.74", "O73": "H74 0.96, H75 0.97", "H74": "O73 0.96"}, "loewdin_charges_e": {"Ge46": 0.65, "F64": -0.46, "O73": -0.71, "H74": 0.44, "mean of all atoms": 0.03}, "gap_eV": {"r²SCAN+rVV10": 1.37, "HSE06-D3(BJ)": 1.73}, "dipole_e_Å": -1.56}, {"state": "the saddle", "is": "a saddle", "energy_eV": 0.08, "lengths_Å": {"Ge46–O73": 1.97, "F64–H74": 1.47, "O73–H74": 1.03, "Ge46–F64": 2.29}, "angles_deg": {"H74–O73–Ge46": 91, "F64–Ge46–O73": 65, "O73–H74–F64": 134, "Ge46–F64–H74": 69}, "imaginary_wavenumber_per_cm": 196, "stiff_vibrations_per_cm": [1446, 2674, 3708], "bonded_neighbours_Å": {"Ge46": "O73 1.97, F64 2.29, Ge37 2.41, Ge39 2.42, Ge40 2.46", "F64": "Ge46 2.29", "O73": "H75 0.97, H74 1.03, Ge46 1.97", "H74": "O73 1.03"}, "loewdin_charges_e": {"Ge46": 0.55, "F64": -0.57, "O73": -0.57, "H74": 0.44, "mean of all atoms": 0.03}, "gap_eV": {"r²SCAN+rVV10": 1.37, "HSE06-D3(BJ)": 1.73}, "dipole_e_Å": -1.51}, {"state": "the path's end", "is": "a minimum", "energy_eV": -0.35, "lengths_Å": {"Ge46–O73": 1.82, "F64–H74": 0.97, "O73–H74": 1.56, "Ge46–F64": 3.0}, "stiff_vibrations_per_cm": [3121, 3773], "bonded_neighbours_Å": {"Ge46": "O73 1.82, Ge40 2.41, Ge39 2.43, Ge37 2.44", "F64": "H74 0.97", "O73": "H75 0.97, Ge46 1.82", "H74": "F64 0.97"}, "loewdin_charges_e": {"Ge46": 0.53, "F64": -0.47, "O73": -0.68, "H74": 0.47, "mean of all atoms": 0.03}, "gap_eV": {"r²SCAN+rVV10": 1.38, "HSE06-D3(BJ)": 1.74}, "dipole_e_Å": -1.63}, {"state": "the surface after the step", "is": "a minimum", "lengths_Å": {"Ge46–O73": 1.77}, "stiff_vibrations_per_cm": [3788], "bonded_neighbours_Å": {"Ge46": "O73 1.77, Ge39 2.42, Ge40 2.43, Ge37 2.44", "O73": "H75 0.97, Ge46 1.77"}, "loewdin_charges_e": {"Ge46": 0.57, "O73": -0.68, "mean of all atoms": 0.03}, "gap_eV": {"r²SCAN+rVV10": 1.37, "HSE06-D3(BJ)": 1.73}, "band_edges_from_the_vacuum_eV": {"r²SCAN+rVV10": {"highest_filled": -7.06, "lowest_empty": -5.69}, "HSE06-D3(BJ)": {"highest_filled": -7.38, "lowest_empty": -5.65}}, "dipole_e_Å": -1.71}, {"state": "the leaving gas", "is": "a molecule of HF", "lengths_Å": {"F64–H74": 0.92}, "stiff_vibrations_per_cm": [4093], "bonded_neighbours_Å": {"F64": "H74 0.92", "H74": "F64 0.92"}, "loewdin_charges_e": {"F64": -0.46, "H74": 0.53, "mean of all atoms": 0.04}, "homo_lumo_gap_eV": {"r²SCAN+rVV10": 9.74, "HSE06-D3(BJ)": 10.74}}]}, "structures": {"about": "Positions in Å of the reacting groups and the atoms that hold them, with the vacuum along +z. The minima and saddles are r²SCAN+rVV10's. The slab is periodic in its plane, so two bonded atoms may be printed a cell apart.", "the path's start": "Ge37 2.02 8.09 14.10; Ge39 4.01 4.63 14.02; Ge40 6.00 8.08 14.12; Ge46 4.00 6.90 14.85; F64 3.90 6.51 16.55; O73 3.96 9.20 16.61; H74 3.41 8.80 17.30; H75 4.66 9.68 17.07", "the saddle": "Ge37 1.98 8.12 14.00; Ge39 4.03 4.60 14.07; Ge40 5.98 8.05 14.02; Ge46 3.93 6.91 14.76; F64 2.28 5.99 16.05; O73 4.18 7.13 16.70; H74 3.26 6.69 16.88; H75 4.26 8.03 17.05", "the path's end": "Ge37 2.03 8.08 14.07; Ge39 4.01 4.64 14.10; Ge40 6.05 8.10 13.99; Ge46 4.07 6.97 14.80; F64 1.97 5.75 16.56; O73 4.14 6.91 16.61; H74 2.77 6.21 16.86; H75 4.43 7.72 17.05"}, "run_times": ["r²SCAN+rVV10 relaxation in our DFT code, with the learned potential PET-MAD choosing the steps, 8 runs (72 to 75 atoms): 61 to 293 s each on 16 vCPUs (AMD EPYC, Intel Xeon).", "r²SCAN+rVV10 single point in our DFT code, with a search for lower electronic states, 11 runs (72 to 75 atoms): 123 to 409 s each on 16 vCPUs (AMD EPYC, Intel Xeon).", "search for the step's paths with the learned potential PET-MAD and D3(BJ) (75 atoms): 552 s on 16 vCPUs (AMD EPYC).", "starts for a second search with the learned potential PET-MAD and D3(BJ) (75 atoms): 267 s on 8 vCPUs (AMD EPYC).", "searches for saddles and their ends with a learned potential, and not DFT (75 atoms): 26 s on one shared H100.", "single points on a second search's paths with the learned potential PET-MAD and D3(BJ) (75 atoms): 48 s on 4 vCPUs (AMD EPYC).", "r²SCAN+rVV10 relaxation of a molecule in our DFT code, with the learned potential PET-MAD choosing the steps, 2 runs (2 to 3 atoms): 12 to 44 s each on 8 vCPUs (AMD EPYC, Intel Xeon).", "r²SCAN+rVV10 single point of a molecule in our DFT code, with a search for lower electronic states, 2 runs (2 to 3 atoms): 12 to 47 s each on 8 vCPUs (AMD EPYC, Intel Xeon).", "r²SCAN+rVV10 search for saddles and their ends in our DFT code, with the learned potential PET-MAD choosing the steps (75 atoms): 1,147 s on 16 vCPUs (Intel Xeon).", "search for the lowest product with the learned potential PET-MAD and D3(BJ) (75 atoms): 145 s on 16 vCPUs (AMD EPYC).", "first guesses at the step's saddles with the learned potential PET-MAD and D3(BJ) (75 atoms): 299 s on 16 vCPUs (AMD EPYC).", "relaxations with a learned potential, and not DFT (73 atoms): 25 s on one shared H100.", "checks of the proposed structures with the learned potential PET-MAD and D3(BJ) (75 atoms): 16 s on 8 vCPUs (Intel Xeon).", "rev-vdW-DF2 single point of a molecule in our DFT code, with a search for lower electronic states, 2 runs (2 to 3 atoms): 10 to 13 s each on 8 vCPUs (AMD EPYC).", "RPBE single point of a molecule in our DFT code, with a search for lower electronic states, 2 runs (2 to 3 atoms): 6 to 7 s each on 8 vCPUs (AMD EPYC).", "HSE06-D3(BJ) single point of a molecule in our DFT code, with a search for lower electronic states, 2 runs (2 to 3 atoms): 9 to 12 s each on 8 vCPUs (AMD EPYC).", "ωB97M-V single point of a molecule in our DFT code, with a search for lower electronic states, 2 runs (2 to 3 atoms): 31 to 32 s each on 8 vCPUs (AMD EPYC).", "rev-vdW-DF2 single point in our DFT code, with a search for lower electronic states (72 atoms): 90 s on 16 vCPUs (AMD EPYC).", "RPBE single point in our DFT code, with a search for lower electronic states (72 atoms): 95 s on 16 vCPUs (Intel Xeon).", "HSE06-D3(BJ) single point in our DFT code, with a search for lower electronic states (72 atoms): 27 s on one H100.", "ωB97M-V single point in our DFT code, with a search for lower electronic states (72 atoms): 59 s on one H100.", "rev-vdW-DF2 single points on 4 structures in our DFT code, with a search for lower electronic states (75 atoms): 737 s on 16 vCPUs (Intel Xeon).", "RPBE single points on 4 structures in our DFT code, with a search for lower electronic states (75 atoms): 366 s on 16 vCPUs (AMD EPYC).", "HSE06-D3(BJ) single points on 4 structures in our DFT code, with a search for lower electronic states (75 atoms): 4,212 s on 16 vCPUs (Intel Xeon).", "ωB97M-V single points on 4 structures in our DFT code, with a search for lower electronic states (75 atoms): 11,675 s on 16 vCPUs (AMD EPYC).", "r²SCAN+rVV10 force constants by finite differences in our DFT code, 5 runs (72 to 75 atoms): 820 to 2,073 s each on 16 vCPUs (AMD EPYC, Intel Xeon).", "r²SCAN+rVV10 force constants by finite differences in our DFT code, 2 runs (2 to 3 atoms): 26 to 34 s each on 8 vCPUs (AMD EPYC).", "single points of a molecule or a capped cluster in HSE06-D3(BJ), ωB97M-V, r²SCAN+rVV10, in a triple-zeta basis, in our DFT code, 7 runs (2 to 17 atoms): 4 to 35 s each on 8 vCPUs (AMD EPYC, Intel Xeon).", "CCSD(T) of a molecule or a capped cluster in a triple-zeta basis, with MP2 in a quadruple-zeta one, in our DFT code, 5 runs (14 to 17 atoms): 40 to 152 s each on 16 vCPUs (AMD EPYC, AMD EPYC 9755, Intel Xeon).", "CCSD(T) of a molecule or a capped cluster in a triple-zeta basis, with MP2 in a quadruple-zeta one, in our DFT code, 2 runs (2 to 3 atoms): 4 to 9 s each on 8 vCPUs (AMD EPYC, Intel Xeon)."]}